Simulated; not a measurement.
{"material": "amorphous Mg₀.₅Zr₀.₅O₀.₉₁N₀.₃₉ on GaN", "family": "amorphous insulators on GaN and silicon carbide", "design": {"channel": "GaN", "host": "Zr", "guest": "Mg", "share": 0.5, "nitrogen": 0.3}, "what": "one periodic stack of partly crystallised Mg₀.₅Zr₀.₅O₀.₉₁N₀.₃₉ and GaN(0001), with two interfaces", "formula": "Ga120Mg26Zr26H18N142O54", "method": "Quenched from the melt with the learned potential PET-MAD, and partly relaxed in r²SCAN with the channel's inner planes held. The barriers use this stack's line-up, HSE06 edges for the channel, and dielectric-dependent PBE0 edges for the vibrating glass. The channel is two mirrored halves, whose backs are capped with hydrogen and face each other across a gap.", "check_against_measurements": {"summary": "Barriers for holes were compared with 18 photoemission values from three groups, mostly of simple oxides on GaN. A change of insulator within one group's values was 0.63 eV off, against 1.03 eV for predicting no change, but among the metal oxides alone it was hardly better than predicting no change. Barriers for electrons failed the same check (1.6 eV off, no better than no change), and oxynitrides, the interface's own dipole and the other properties are unchecked.", "properties": {"barrier for holes": {"bar": "missed, with an error in a change of 0.63 eV, where 0.5 was allowed and predicting no change gives 1.03", "least_change_taken_as_resolved": "0.65 eV"}}, "failed": {"barrier for electrons": "an error in a change of 1.63 eV, against a bar of 0.50 and 1.60 for predicting no change"}}, "known_limit": "Against 12 measured cases on GaN and SiC, ten of this method's conduction edges were within about 0.8 eV, as often high as low. MgO's was about 3 eV too low, and that of an oxide of Al and Ti 1.5 eV too high. So a change in the barrier for electrons between insulators was no better than predicting none.", "caveats": ["By our own rule, a cell is partly crystallised if its cations' strongest Bragg peak is over half a perfect crystal's. Glassy ones have 0.15 to 0.4 of it, and some lie between.", "The hybrid's gaps of these glasses can miss those of real films by about 2 eV either way. Silica's is 9.9 eV against a measured 8.9 (Afanas'ev and Stesmans, 2000), and MgO's barriers on GaN are 2.3 eV for holes and 0.1 for electrons, against a measured 1.2 and 2.8 (Supardan and colleagues, 2019)."], "why_null": "On GaN, this method put the conduction edge about 3 eV too low for MgO, and 1.5 eV too high for an oxide of Al and Ti, so it gives no barrier for electrons for insulators like those.", "against_photoemission": "This very pair wasn't compared. In the check's MgO on GaN, the insulator's conduction edge over the channel's valence edge is 2.91 eV below one group's measured value, and the barrier for holes is 1.12 eV above one group's measured value. In the check's ZrO₂ on GaN, the insulator's conduction edge over the channel's valence edge is 0.32 eV below one group's measured value, and the barrier for holes is 0.75 eV above one group's measured value. Nitrogen moves the valence edge, and this design may miss by another amount.", "quench_ps": 14.1, "partly_crystallised": true, "strongest_bragg_peak_of_the_cations": 0.572, "barriers_ev": {"electrons": null, "holes": 0.298}, "r2scan_gap_at_one_k_point_ev": 1.866, "largest_force_left_ev_angstrom": 0.06, "structure_from_learned_potential": {"lattice_angstrom": [[9.567, 5.524, 0.0], [-9.567, 5.524, 0.0], [0.0, 0.0, 47.157]], "sites_fractional": [["Ga", 0.9969, 0.4992, 0.5948], ["Ga", 0.1664, 0.8341, 0.5938], ["Ga", 0.0027, 0.0011, 0.5929], ["Ga", 0.1665, 0.3344, 0.5961], ["Ga", 0.3323, 0.6654, 0.5943], ["Ga", 0.3337, 0.1667, 0.5936], ["Ga", 0.499, 0.5007, 0.5952], ["Ga", 0.6638, 0.8299, 0.5935], ["Ga", 0.5, 0.0015, 0.5947], ["Ga", 0.6687, 0.3347, 0.5959], ["Ga", 0.8325, 0.6671, 0.597], ["Ga", 0.8329, 0.1683, 0.5941], ["N", 0.1653, 0.6651, 0.5816], ["N", 0.3342, 0.9997, 0.5808], ["N", 0.1672, 0.1692, 0.5809], ["N", 0.3324, 0.4996, 0.5814], ["N", 0.4987, 0.8336, 0.5814], ["N", 0.5013, 0.335, 0.5816], ["N", 0.6655, 0.6654, 0.5814], ["N", 0.832, 0.9993, 0.5819], ["N", 0.6664, 0.1664, 0.5813], ["N", 0.8332, 0.5014, 0.5813], ["N", 0.9988, 0.8327, 0.5809], ["N", 0.9999, 0.3338, 0.5815], ["Ga", 0.1663, 0.6661, 0.5399], ["Ga", 0.3336, 0.9999, 0.5395], ["Ga", 0.167, 0.1676, 0.5396], ["Ga", 0.3333, 0.4997, 0.54], ["Ga", 0.4997, 0.8335, 0.5398], ["Ga", 0.5009, 0.3341, 0.5401], ["Ga", 0.6669, 0.6659, 0.54], ["Ga", 0.8331, 0.0001, 0.5398], ["Ga", 0.6665, 0.1671, 0.5399], ["Ga", 0.8332, 0.5003, 0.5402], ["Ga", 0.9992, 0.8324, 0.5398], ["Ga", 0.0004, 0.3338, 0.54], ["N", 0.0, 0.5, 0.5263], ["N", 0.1667, 0.8333, 0.5263], ["N", 0.0, 0.0, 0.5263], ["N", 0.1667, 0.3333, 0.5263], ["N", 0.3333, 0.6667, 0.5263], ["N", 0.3333, 0.1667, 0.5263], ["N", 0.5, 0.5, 0.5263], ["N", 0.6667, 0.8333, 0.5263], ["N", 0.5, 0.0, 0.5263], ["N", 0.6667, 0.3333, 0.5263], ["N", 0.8333, 0.6667, 0.5263], ["N", 0.8333, 0.1667, 0.5263], ["Ga", 0.0, 0.5, 0.4848], ["Ga", 0.1667, 0.8333, 0.4848], ["Ga", 0.0, 0.0, 0.4848], ["Ga", 0.1667, 0.3333, 0.4848], ["Ga", 0.3333, 0.6667, 0.4848], ["Ga", 0.3333, 0.1667, 0.4848], ["Ga", 0.5, 0.5, 0.4848], ["Ga", 0.6667, 0.8333, 0.4848], ["Ga", 0.5, 0.0, 0.4848], ["Ga", 0.6667, 0.3333, 0.4848], ["Ga", 0.8333, 0.6667, 0.4848], ["Ga", 0.8333, 0.1667, 0.4848], ["N", 0.1667, 0.6667, 0.4713], ["N", 0.3333, 1.0, 0.4713], ["N", 0.1667, 0.1667, 0.4713], ["N", 0.3333, 0.5, 0.4713], ["N", 0.5, 0.8333, 0.4713], ["N", 0.5, 0.3333, 0.4713], ["N", 0.6667, 0.6667, 0.4713], ["N", 0.8333, 1.0, 0.4713], ["N", 0.6667, 0.1667, 0.4713], ["N", 0.8333, 0.5, 0.4713], ["N", 0.0, 0.8333, 0.4713], ["N", 1.0, 0.3333, 0.4713], ["Ga", 0.1667, 0.6667, 0.4298], ["Ga", 0.3333, 1.0, 0.4298], ["Ga", 0.1667, 0.1667, 0.4298], ["Ga", 0.3333, 0.5, 0.4298], ["Ga", 0.5, 0.8333, 0.4298], ["Ga", 0.5, 0.3333, 0.4298], ["Ga", 0.6667, 0.6667, 0.4298], ["Ga", 0.8333, 1.0, 0.4298], ["Ga", 0.6667, 0.1667, 0.4298], ["Ga", 0.8333, 0.5, 0.4298], ["Ga", 0.0, 0.8333, 0.4298], ["Ga", 1.0, 0.3333, 0.4298], ["N", 0.0, 0.5, 0.4162], ["N", 0.1667, 0.8333, 0.4162], ["N", 0.0, 0.0, 0.4162], ["N", 0.1667, 0.3333, 0.4162], ["N", 0.3333, 0.6667, 0.4162], ["N", 0.3333, 0.1667, 0.4162], ["N", 0.5, 0.5, 0.4162], ["N", 0.6667, 0.8333, 0.4162], ["N", 0.5, 0.0, 0.4162], ["N", 0.6667, 0.3333, 0.4162], ["N", 0.8333, 0.6667, 0.4162], ["N", 0.8333, 0.1667, 0.4162], ["Ga", 0.0, 0.5, 0.3747], ["Ga", 0.1667, 0.8333, 0.3747], ["Ga", 0.0, 0.0, 0.3747], ["Ga", 0.1667, 0.3333, 0.3747], ["Ga", 0.3333, 0.6667, 0.3747], ["Ga", 0.3333, 0.1667, 0.3747], ["Ga", 0.5, 0.5, 0.3747], ["Ga", 0.6667, 0.8333, 0.3747], ["Ga", 0.5, 0.0, 0.3747], ["Ga", 0.6667, 0.3333, 0.3747], ["Ga", 0.8333, 0.6667, 0.3747], ["Ga", 0.8333, 0.1667, 0.3747], ["N", 0.1667, 0.6667, 0.3611], ["N", 0.3333, 1.0, 0.3611], ["N", 0.1667, 0.1667, 0.3611], ["N", 0.3333, 0.5, 0.3611], ["N", 0.5, 0.8333, 0.3611], ["N", 0.5, 0.3333, 0.3611], ["N", 0.6667, 0.6667, 0.3611], ["N", 0.8333, 1.0, 0.3611], ["N", 0.6667, 0.1667, 0.3611], ["N", 0.8333, 0.5, 0.3611], ["N", 0.0, 0.8333, 0.3611], ["N", 1.0, 0.3333, 0.3611], ["H", 0.3333, 1.0, 0.3395], ["H", 0.1667, 0.1667, 0.3395], ["H", 0.3333, 0.5, 0.3395], ["H", 0.5, 0.8333, 0.3395], ["H", 0.6667, 0.6667, 0.3395], ["H", 0.6667, 0.1667, 0.3395], ["H", 0.8333, 0.5, 0.3395], ["H", 0.0, 0.8333, 0.3395], ["H", 1.0, 0.3333, 0.3395], ["Ga", 0.004, 0.5038, 0.9988], ["Ga", 0.17, 0.8357, 0.001], ["Ga", 0.0037, 0.0037, 0.9992], ["Ga", 0.1696, 0.3324, 0.9995], ["Ga", 0.3379, 0.6711, 0.0006], ["Ga", 0.3343, 0.1685, 0.998], ["Ga", 0.5011, 0.5029, 0.9987], ["Ga", 0.6689, 0.8353, 0.9991], ["Ga", 0.5022, 0.0045, 0.9984], ["Ga", 0.6663, 0.3366, 0.9996], ["Ga", 0.836, 0.6705, 0.0001], ["Ga", 0.8336, 0.1684, 0.0071], ["N", 0.1694, 0.668, 0.0136], ["N", 0.3355, 0.0033, 0.0137], ["N", 0.1679, 0.1684, 0.0138], ["N", 0.3341, 0.5026, 0.0133], ["N", 0.5041, 0.8377, 0.0131], ["N", 0.5001, 0.3362, 0.0135], ["N", 0.6687, 0.6688, 0.0132], ["N", 0.8345, 0.0013, 0.0134], ["N", 0.6677, 0.1705, 0.0138], ["N", 0.837, 0.5023, 0.0127], ["N", 0.0019, 0.8353, 0.0137], ["N", 0.0026, 0.3363, 0.0128], ["Ga", 0.1675, 0.6672, 0.0551], ["Ga", 0.3337, 0.0011, 0.0547], ["Ga", 0.1675, 0.1668, 0.0547], ["Ga", 0.3341, 0.5005, 0.0548], ["Ga", 0.5007, 0.8342, 0.0547], ["Ga", 0.4992, 0.3334, 0.0545], ["Ga", 0.6665, 0.6662, 0.0547], ["Ga", 0.8336, 0.9981, 0.0556], ["Ga", 0.6646, 0.1669, 0.0557], ["Ga", 0.8338, 0.5003, 0.0546], ["Ga", 0.0004, 0.8335, 0.055], ["Ga", 0.0026, 0.3357, 0.0555], ["N", 0.0, 0.5, 0.0686], ["N", 0.1667, 0.8333, 0.0686], ["N", 0.0, 0.0, 0.0686], ["N", 0.1667, 0.3333, 0.0686], ["N", 0.3333, 0.6667, 0.0686], ["N", 0.3333, 0.1667, 0.0686], ["N", 0.5, 0.5, 0.0686], ["N", 0.6667, 0.8333, 0.0686], ["N", 0.5, 0.0, 0.0686], ["N", 0.6667, 0.3333, 0.0686], ["N", 0.8333, 0.6667, 0.0686], ["N", 0.8333, 0.1667, 0.0686], ["Ga", 0.0, 0.5, 0.1101], ["Ga", 0.1667, 0.8333, 0.1101], ["Ga", 0.0, 0.0, 0.1101], ["Ga", 0.1667, 0.3333, 0.1101], ["Ga", 0.3333, 0.6667, 0.1101], ["Ga", 0.3333, 0.1667, 0.1101], ["Ga", 0.5, 0.5, 0.1101], ["Ga", 0.6667, 0.8333, 0.1101], ["Ga", 0.5, 0.0, 0.1101], ["Ga", 0.6667, 0.3333, 0.1101], ["Ga", 0.8333, 0.6667, 0.1101], ["Ga", 0.8333, 0.1667, 0.1101], ["N", 0.1667, 0.6667, 0.1237], ["N", 0.3333, 1.0, 0.1237], ["N", 0.1667, 0.1667, 0.1237], ["N", 0.3333, 0.5, 0.1237], ["N", 0.5, 0.8333, 0.1237], ["N", 0.5, 0.3333, 0.1237], ["N", 0.6667, 0.6667, 0.1237], ["N", 0.8333, 1.0, 0.1237], ["N", 0.6667, 0.1667, 0.1237], ["N", 0.8333, 0.5, 0.1237], ["N", 0.0, 0.8333, 0.1237], ["N", 1.0, 0.3333, 0.1237], ["Ga", 0.1667, 0.6667, 0.1652], ["Ga", 0.3333, 1.0, 0.1652], ["Ga", 0.1667, 0.1667, 0.1652], ["Ga", 0.3333, 0.5, 0.1652], ["Ga", 0.5, 0.8333, 0.1652], ["Ga", 0.5, 0.3333, 0.1652], ["Ga", 0.6667, 0.6667, 0.1652], ["Ga", 0.8333, 1.0, 0.1652], ["Ga", 0.6667, 0.1667, 0.1652], ["Ga", 0.8333, 0.5, 0.1652], ["Ga", 0.0, 0.8333, 0.1652], ["Ga", 1.0, 0.3333, 0.1652], ["N", 0.0, 0.5, 0.1788], ["N", 0.1667, 0.8333, 0.1788], ["N", 0.0, 0.0, 0.1788], ["N", 0.1667, 0.3333, 0.1788], ["N", 0.3333, 0.6667, 0.1788], ["N", 0.3333, 0.1667, 0.1788], ["N", 0.5, 0.5, 0.1788], ["N", 0.6667, 0.8333, 0.1788], ["N", 0.5, 0.0, 0.1788], ["N", 0.6667, 0.3333, 0.1788], ["N", 0.8333, 0.6667, 0.1788], ["N", 0.8333, 0.1667, 0.1788], ["Ga", 0.0, 0.5, 0.2203], ["Ga", 0.1667, 0.8333, 0.2203], ["Ga", 0.0, 0.0, 0.2203], ["Ga", 0.1667, 0.3333, 0.2203], ["Ga", 0.3333, 0.6667, 0.2203], ["Ga", 0.3333, 0.1667, 0.2203], ["Ga", 0.5, 0.5, 0.2203], ["Ga", 0.6667, 0.8333, 0.2203], ["Ga", 0.5, 0.0, 0.2203], ["Ga", 0.6667, 0.3333, 0.2203], ["Ga", 0.8333, 0.6667, 0.2203], ["Ga", 0.8333, 0.1667, 0.2203], ["N", 0.1667, 0.6667, 0.2339], ["N", 0.3333, 1.0, 0.2339], ["N", 0.1667, 0.1667, 0.2339], ["N", 0.3333, 0.5, 0.2339], ["N", 0.5, 0.8333, 0.2339], ["N", 0.5, 0.3333, 0.2339], ["N", 0.6667, 0.6667, 0.2339], ["N", 0.8333, 1.0, 0.2339], ["N", 0.6667, 0.1667, 0.2339], ["N", 0.8333, 0.5, 0.2339], ["N", 0.0, 0.8333, 0.2339], ["N", 1.0, 0.3333, 0.2339], ["H", 0.3333, 1.0, 0.2555], ["H", 0.1667, 0.1667, 0.2555], ["H", 0.3333, 0.5, 0.2555], ["H", 0.5, 0.8333, 0.2555], ["H", 0.6667, 0.6667, 0.2555], ["H", 0.6667, 0.1667, 0.2555], ["H", 0.8333, 0.5, 0.2555], ["H", 0.0, 0.8333, 0.2555], ["H", 1.0, 0.3333, 0.2555], ["N", 0.5044, 0.3448, 0.9095], ["Mg", 0.779, 0.7689, 0.8745], ["Zr", 0.0002, 0.3307, 0.659], ["Zr", 0.4998, 0.6913, 0.7273], ["Zr", 0.9827, 0.643, 0.9345], ["Mg", 0.4993, 0.4978, 0.8865], ["Mg", 0.9326, 0.5596, 0.7719], ["O", 0.1167, 0.6792, 0.7931], ["O", 0.0124, 0.6759, 0.6845], ["O", 0.9969, 0.4963, 0.6354], ["Zr", 0.397, 0.4209, 0.7747], ["O", 0.5852, 0.0326, 0.8461], ["N", 0.4993, 0.009, 0.9591], ["N", 0.5675, 0.5992, 0.7926], ["O", 0.9317, 0.3737, 0.798], ["Mg", 0.417, 0.641, 0.8101], ["Mg", 0.176, 0.1617, 0.6533], ["Zr", 0.1381, 0.8507, 0.8827], ["N", 0.7444, 0.8893, 0.8458], ["O", 0.7034, 0.3566, 0.8433], ["Zr", 0.6444, 0.4928, 0.8205], ["N", 0.4637, 0.818, 0.9024], ["O", 0.0026, 0.9964, 0.9611], ["Zr", 0.9816, 0.8121, 0.7148], ["O", 0.8302, 0.1682, 0.741], ["O", 0.9682, 0.1532, 0.6833], ["Zr", 0.3517, 0.8599, 0.9388], ["O", 0.3101, 0.9851, 0.91], ["N", 0.2831, 0.9924, 0.789], ["O", 0.9847, 0.4945, 0.737], ["Mg", 0.6623, 0.6598, 0.6613], ["O", 0.0045, 0.004, 0.6331], ["N", 0.4846, 0.1586, 0.6862], ["Mg", 0.6891, 0.3411, 0.8866], ["Mg", 0.1641, 0.6741, 0.6518], ["O", 0.2963, 0.9036, 0.8553], ["N", 0.6701, 0.3293, 0.6356], ["O", 0.6294, 0.309, 0.7414], ["N", 0.652, 0.4874, 0.6842], ["N", 0.4911, 0.672, 0.6844], ["Zr", 0.768, 0.2352, 0.8251], ["Mg", 0.8063, 0.3249, 0.7256], ["Mg", 0.1596, 0.9896, 0.9444], ["O", 0.169, 0.836, 0.6329], ["Mg", 0.5044, 0.1776, 0.9385], ["N", 0.3272, 0.1722, 0.9582], ["O", 0.4814, 0.3214, 0.7993], ["O", 0.1604, 0.5096, 0.6812], ["Mg", 0.8535, 0.868, 0.9371], ["Zr", 0.5096, 0.3481, 0.7111], ["Mg", 0.361, 0.9738, 0.7106], ["O", 0.8762, 0.6915, 0.7462], ["N", 0.0185, 0.0068, 0.7348], ["O", 0.479, 0.5027, 0.7357], ["O", 0.605, 0.1381, 0.7949], ["Zr", 0.74, 0.036, 0.8794], ["N", 0.496, 0.5123, 0.9581], ["N", 0.3293, 0.5138, 0.9069], ["O", 0.2813, 0.6013, 0.8411], ["Zr", 0.2937, 0.8206, 0.7696], ["Zr", 0.4862, 0.8251, 0.6605], ["O", 0.6453, 0.149, 0.897], ["O", 0.3218, 0.8277, 0.6805], ["Mg", 0.6504, 0.028, 0.7631], ["O", 0.8183, 0.9417, 0.9016], ["O", 0.6561, 0.8283, 0.6341], ["O", 0.3345, 0.6709, 0.6343], ["Zr", 0.4697, 0.1698, 0.7696], ["O", 0.6543, 0.6607, 0.91], ["Mg", 0.4624, 0.0022, 0.882], ["Zr", 0.3396, 0.3374, 0.9377], ["Zr", 0.9132, 0.0299, 0.8259], ["Mg", 0.4904, 0.3255, 0.6513], ["O", 0.2663, 0.4798, 0.7888], ["O", 0.8283, 0.3271, 0.6833], ["O", 0.3442, 0.6804, 0.9594], ["O", 0.6573, 0.3396, 0.9609], ["O", 0.0298, 0.5176, 0.9593], ["O", 0.8338, 0.6035, 0.8025], ["Zr", 0.8324, 0.9821, 0.6551], ["Zr", 0.1475, 0.6292, 0.7144], ["O", 0.6241, 0.5746, 0.8551], ["Zr", 0.8513, 0.013, 0.7182], ["N", 0.3213, 0.6863, 0.7388], ["O", 0.7904, 0.0581, 0.7966], ["O", 0.0184, 0.8416, 0.9164], ["O", 0.8386, 0.6655, 0.9599], ["Mg", 0.185, 0.5022, 0.9436], ["N", 0.8298, 0.5167, 0.9096], ["N", 0.831, 0.6701, 0.6365], ["O", 0.6703, 0.9951, 0.6792], ["O", 0.1732, 0.8242, 0.732], ["O", 0.677, 0.8285, 0.9598], ["N", 0.1609, 0.3348, 0.6364], ["O", 0.4651, 0.9975, 0.7467], ["O", 0.9586, 0.8961, 0.7962], ["Mg", 0.1296, 0.5133, 0.8102], ["O", 0.4986, 0.0002, 0.635], ["O", 0.6729, 0.873, 0.7414], ["O", 0.1784, 0.3433, 0.9602], ["N", 0.323, 0.2115, 0.7482], ["O", 0.489, 0.4993, 0.6351], ["O", 0.1588, 0.9909, 0.6821], ["O", 0.17, 0.8258, 0.9609], ["Mg", 0.319, 0.0002, 0.6546], ["Zr", 0.5228, 0.6967, 0.9339], ["Zr", 0.8164, 0.5089, 0.6602], ["Mg", 0.0124, 0.8398, 0.6527], ["Mg", 0.6219, 0.9187, 0.8197], ["Zr", 0.3325, 0.4786, 0.6634], ["O", 0.8371, 0.1668, 0.6346], ["Mg", 0.0176, 0.7725, 0.8159], ["Zr", 0.1351, 0.052, 0.773], ["O", 0.9897, 0.8231, 0.8548], ["Zr", 0.3013, 0.6504, 0.8825], ["Zr", 0.6676, 0.4941, 0.9357], ["O", 0.3301, 0.1605, 0.6325], ["O", 0.1503, 0.6842, 0.9019], ["O", 0.4471, 0.833, 0.7984], ["Mg", 0.1982, 0.1466, 0.7106], ["Mg", 0.4155, 0.9845, 0.822], ["N", 0.3263, 0.3157, 0.6842], ["Mg", 0.7826, 0.7286, 0.7784], ["Mg", 0.9536, 0.233, 0.7757], ["O", 0.0866, 0.1797, 0.7925], ["N", 0.8868, 0.1784, 0.8504], ["Zr", 0.6443, 0.1699, 0.6629], ["N", 0.8441, 0.8588, 0.6871]]}, "structure_after_r2scan": {"lattice_angstrom": [[9.567, 5.524, 0.0], [-9.567, 5.524, 0.0], [0.0, 0.0, 47.157]], "sites_fractional": [["Ga", 0.9949, 0.4982, 0.595], ["Ga", 0.1647, 0.8334, 0.594], ["Ga", 0.0004, 1.0, 0.5934], ["Ga", 0.1646, 0.3337, 0.5967], ["Ga", 0.3305, 0.6647, 0.5946], ["Ga", 0.3315, 0.1656, 0.5939], ["Ga", 0.4969, 0.4996, 0.5954], ["Ga", 0.6618, 0.8291, 0.594], ["Ga", 0.4982, 0.0007, 0.5951], ["Ga", 0.6669, 0.3336, 0.5963], ["Ga", 0.8303, 0.6661, 0.5973], ["Ga", 0.8309, 0.167, 0.5944], ["N", 0.1637, 0.6645, 0.5817], ["N", 0.3327, 0.9991, 0.5809], ["N", 0.1651, 0.1682, 0.5811], ["N", 0.3306, 0.499, 0.5816], ["N", 0.4971, 0.833, 0.5817], ["N", 0.4994, 0.3342, 0.5817], ["N", 0.6635, 0.6648, 0.5816], ["N", 0.8303, 0.9984, 0.5819], ["N", 0.6646, 0.1653, 0.5814], ["N", 0.8315, 0.5006, 0.5814], ["N", 0.9974, 0.8323, 0.5811], ["N", 0.9979, 0.3329, 0.5816], ["Ga", 0.166, 0.666, 0.5401], ["Ga", 0.3335, 0.9999, 0.5398], ["Ga", 0.1668, 0.1676, 0.5399], ["Ga", 0.333, 0.4995, 0.5402], ["Ga", 0.4995, 0.8335, 0.54], ["Ga", 0.5006, 0.3339, 0.5403], ["Ga", 0.6666, 0.6659, 0.5402], ["Ga", 0.8329, 0.9999, 0.54], ["Ga", 0.6663, 0.1669, 0.5401], ["Ga", 0.833, 0.5003, 0.5404], ["Ga", 0.9991, 0.8324, 0.54], ["Ga", 0.0003, 0.3337, 0.5402], ["N", 0.0, 0.5, 0.5263], ["N", 0.1667, 0.8333, 0.5263], ["N", 0.0, 0.0, 0.5263], ["N", 0.1667, 0.3333, 0.5263], ["N", 0.3333, 0.6667, 0.5263], ["N", 0.3333, 0.1667, 0.5263], ["N", 0.5, 0.5, 0.5263], ["N", 0.6667, 0.8333, 0.5263], ["N", 0.5, 0.0, 0.5263], ["N", 0.6667, 0.3333, 0.5263], ["N", 0.8333, 0.6667, 0.5263], ["N", 0.8333, 0.1667, 0.5263], ["Ga", 0.0, 0.5, 0.4848], ["Ga", 0.1667, 0.8333, 0.4848], ["Ga", 0.0, 0.0, 0.4848], ["Ga", 0.1667, 0.3333, 0.4848], ["Ga", 0.3333, 0.6667, 0.4848], ["Ga", 0.3333, 0.1667, 0.4848], ["Ga", 0.5, 0.5, 0.4848], ["Ga", 0.6667, 0.8333, 0.4848], ["Ga", 0.5, 0.0, 0.4848], ["Ga", 0.6667, 0.3333, 0.4848], ["Ga", 0.8333, 0.6667, 0.4848], ["Ga", 0.8333, 0.1667, 0.4848], ["N", 0.1667, 0.6667, 0.4713], ["N", 0.3333, 1.0, 0.4713], ["N", 0.1667, 0.1667, 0.4713], ["N", 0.3333, 0.5, 0.4713], ["N", 0.5, 0.8333, 0.4713], ["N", 0.5, 0.3333, 0.4713], ["N", 0.6667, 0.6667, 0.4713], ["N", 0.8333, 1.0, 0.4713], ["N", 0.6667, 0.1667, 0.4713], ["N", 0.8333, 0.5, 0.4713], ["N", 0.0, 0.8333, 0.4713], ["N", 1.0, 0.3333, 0.4713], ["Ga", 0.1667, 0.6667, 0.4298], ["Ga", 0.3333, 1.0, 0.4298], ["Ga", 0.1667, 0.1667, 0.4298], ["Ga", 0.3333, 0.5, 0.4298], ["Ga", 0.5, 0.8333, 0.4298], ["Ga", 0.5, 0.3333, 0.4298], ["Ga", 0.6667, 0.6667, 0.4298], ["Ga", 0.8333, 1.0, 0.4298], ["Ga", 0.6667, 0.1667, 0.4298], ["Ga", 0.8333, 0.5, 0.4298], ["Ga", 0.0, 0.8333, 0.4298], ["Ga", 1.0, 0.3333, 0.4298], ["N", 0.0, 0.5, 0.4162], ["N", 0.1667, 0.8333, 0.4162], ["N", 0.0, 0.0, 0.4162], ["N", 0.1667, 0.3333, 0.4162], ["N", 0.3333, 0.6667, 0.4162], ["N", 0.3333, 0.1667, 0.4162], ["N", 0.5, 0.5, 0.4162], ["N", 0.6667, 0.8333, 0.4162], ["N", 0.5, 0.0, 0.4162], ["N", 0.6667, 0.3333, 0.4162], ["N", 0.8333, 0.6667, 0.4162], ["N", 0.8333, 0.1667, 0.4162], ["Ga", 0.0, 0.5, 0.3747], ["Ga", 0.1667, 0.8333, 0.3747], ["Ga", 0.0, 0.0, 0.3747], ["Ga", 0.1667, 0.3333, 0.3747], ["Ga", 0.3333, 0.6667, 0.3747], ["Ga", 0.3333, 0.1667, 0.3747], ["Ga", 0.5, 0.5, 0.3747], ["Ga", 0.6667, 0.8333, 0.3747], ["Ga", 0.5, 0.0, 0.3747], ["Ga", 0.6667, 0.3333, 0.3747], ["Ga", 0.8333, 0.6667, 0.3747], ["Ga", 0.8333, 0.1667, 0.3747], ["N", 0.1667, 0.6667, 0.3611], ["N", 0.3333, 1.0, 0.3611], ["N", 0.1667, 0.1667, 0.3611], ["N", 0.3333, 0.5, 0.3611], ["N", 0.5, 0.8333, 0.3611], ["N", 0.5, 0.3333, 0.3611], ["N", 0.6667, 0.6667, 0.3611], ["N", 0.8333, 1.0, 0.3611], ["N", 0.6667, 0.1667, 0.3611], ["N", 0.8333, 0.5, 0.3611], ["N", 0.0, 0.8333, 0.3611], ["N", 1.0, 0.3333, 0.3611], ["H", 0.3333, 1.0, 0.3395], ["H", 0.1667, 0.1667, 0.3395], ["H", 0.3333, 0.5, 0.3395], ["H", 0.5, 0.8333, 0.3395], ["H", 0.6667, 0.6667, 0.3395], ["H", 0.6667, 0.1667, 0.3395], ["H", 0.8333, 0.5, 0.3395], ["H", 0.0, 0.8333, 0.3395], ["H", 1.0, 0.3333, 0.3395], ["Ga", 0.004, 0.5021, 0.9989], ["Ga", 0.1702, 0.834, 0.0009], ["Ga", 0.0047, 0.0022, 0.9991], ["Ga", 0.1699, 0.331, 0.9994], ["Ga", 0.3377, 0.6691, 0.0004], ["Ga", 0.3346, 0.167, 0.9979], ["Ga", 0.5013, 0.5013, 0.9986], ["Ga", 0.6685, 0.8327, 0.9992], ["Ga", 0.5012, 0.0018, 0.9984], ["Ga", 0.6659, 0.3346, 0.9998], ["Ga", 0.8362, 0.6686, 0.0001], ["Ga", 0.8335, 0.1667, 0.0066], ["N", 0.1697, 0.6663, 0.0137], ["N", 0.3354, 0.0014, 0.0138], ["N", 0.1681, 0.1671, 0.0139], ["N", 0.3343, 0.5013, 0.0134], ["N", 0.5041, 0.8354, 0.0132], ["N", 0.5004, 0.3348, 0.0136], ["N", 0.6693, 0.6673, 0.0134], ["N", 0.8348, 0.9997, 0.0133], ["N", 0.6676, 0.1686, 0.0138], ["N", 0.8371, 0.5006, 0.0128], ["N", 0.0024, 0.8334, 0.0137], ["N", 0.0026, 0.3345, 0.0128], ["Ga", 0.1675, 0.6671, 0.0549], ["Ga", 0.3335, 0.0009, 0.0547], ["Ga", 0.1676, 0.1667, 0.0547], ["Ga", 0.3341, 0.5004, 0.0546], ["Ga", 0.5005, 0.8339, 0.0546], ["Ga", 0.4991, 0.3334, 0.0545], ["Ga", 0.6666, 0.666, 0.0546], ["Ga", 0.8336, 0.9979, 0.0554], ["Ga", 0.6646, 0.1668, 0.0555], ["Ga", 0.8338, 0.5002, 0.0545], ["Ga", 0.0004, 0.8332, 0.0548], ["Ga", 0.0025, 0.3355, 0.0553], ["N", 0.0, 0.5, 0.0686], ["N", 0.1667, 0.8333, 0.0686], ["N", 0.0, 0.0, 0.0686], ["N", 0.1667, 0.3333, 0.0686], ["N", 0.3333, 0.6667, 0.0686], ["N", 0.3333, 0.1667, 0.0686], ["N", 0.5, 0.5, 0.0686], ["N", 0.6667, 0.8333, 0.0686], ["N", 0.5, 0.0, 0.0686], ["N", 0.6667, 0.3333, 0.0686], ["N", 0.8333, 0.6667, 0.0686], ["N", 0.8333, 0.1667, 0.0686], ["Ga", 0.0, 0.5, 0.1101], ["Ga", 0.1667, 0.8333, 0.1101], ["Ga", 0.0, 0.0, 0.1101], ["Ga", 0.1667, 0.3333, 0.1101], ["Ga", 0.3333, 0.6667, 0.1101], ["Ga", 0.3333, 0.1667, 0.1101], ["Ga", 0.5, 0.5, 0.1101], ["Ga", 0.6667, 0.8333, 0.1101], ["Ga", 0.5, 0.0, 0.1101], ["Ga", 0.6667, 0.3333, 0.1101], ["Ga", 0.8333, 0.6667, 0.1101], ["Ga", 0.8333, 0.1667, 0.1101], ["N", 0.1667, 0.6667, 0.1237], ["N", 0.3333, 1.0, 0.1237], ["N", 0.1667, 0.1667, 0.1237], ["N", 0.3333, 0.5, 0.1237], ["N", 0.5, 0.8333, 0.1237], ["N", 0.5, 0.3333, 0.1237], ["N", 0.6667, 0.6667, 0.1237], ["N", 0.8333, 1.0, 0.1237], ["N", 0.6667, 0.1667, 0.1237], ["N", 0.8333, 0.5, 0.1237], ["N", 0.0, 0.8333, 0.1237], ["N", 1.0, 0.3333, 0.1237], ["Ga", 0.1667, 0.6667, 0.1652], ["Ga", 0.3333, 1.0, 0.1652], ["Ga", 0.1667, 0.1667, 0.1652], ["Ga", 0.3333, 0.5, 0.1652], ["Ga", 0.5, 0.8333, 0.1652], ["Ga", 0.5, 0.3333, 0.1652], ["Ga", 0.6667, 0.6667, 0.1652], ["Ga", 0.8333, 1.0, 0.1652], ["Ga", 0.6667, 0.1667, 0.1652], ["Ga", 0.8333, 0.5, 0.1652], ["Ga", 0.0, 0.8333, 0.1652], ["Ga", 1.0, 0.3333, 0.1652], ["N", 0.0, 0.5, 0.1788], ["N", 0.1667, 0.8333, 0.1788], ["N", 0.0, 0.0, 0.1788], ["N", 0.1667, 0.3333, 0.1788], ["N", 0.3333, 0.6667, 0.1788], ["N", 0.3333, 0.1667, 0.1788], ["N", 0.5, 0.5, 0.1788], ["N", 0.6667, 0.8333, 0.1788], ["N", 0.5, 0.0, 0.1788], ["N", 0.6667, 0.3333, 0.1788], ["N", 0.8333, 0.6667, 0.1788], ["N", 0.8333, 0.1667, 0.1788], ["Ga", 0.0, 0.5, 0.2203], ["Ga", 0.1667, 0.8333, 0.2203], ["Ga", 0.0, 0.0, 0.2203], ["Ga", 0.1667, 0.3333, 0.2203], ["Ga", 0.3333, 0.6667, 0.2203], ["Ga", 0.3333, 0.1667, 0.2203], ["Ga", 0.5, 0.5, 0.2203], ["Ga", 0.6667, 0.8333, 0.2203], ["Ga", 0.5, 0.0, 0.2203], ["Ga", 0.6667, 0.3333, 0.2203], ["Ga", 0.8333, 0.6667, 0.2203], ["Ga", 0.8333, 0.1667, 0.2203], ["N", 0.1667, 0.6667, 0.2339], ["N", 0.3333, 1.0, 0.2339], ["N", 0.1667, 0.1667, 0.2339], ["N", 0.3333, 0.5, 0.2339], ["N", 0.5, 0.8333, 0.2339], ["N", 0.5, 0.3333, 0.2339], ["N", 0.6667, 0.6667, 0.2339], ["N", 0.8333, 1.0, 0.2339], ["N", 0.6667, 0.1667, 0.2339], ["N", 0.8333, 0.5, 0.2339], ["N", 0.0, 0.8333, 0.2339], ["N", 1.0, 0.3333, 0.2339], ["H", 0.3333, 1.0, 0.2555], ["H", 0.1667, 0.1667, 0.2555], ["H", 0.3333, 0.5, 0.2555], ["H", 0.5, 0.8333, 0.2555], ["H", 0.6667, 0.6667, 0.2555], ["H", 0.6667, 0.1667, 0.2555], ["H", 0.8333, 0.5, 0.2555], ["H", 0.0, 0.8333, 0.2555], ["H", 1.0, 0.3333, 0.2555], ["N", 0.5049, 0.342, 0.9099], ["Mg", 0.7771, 0.7605, 0.8746], ["Zr", 0.9957, 0.3285, 0.6593], ["Zr", 0.4966, 0.688, 0.7276], ["Zr", 0.9826, 0.6387, 0.9344], ["Mg", 0.4976, 0.4926, 0.8865], ["Mg", 0.9292, 0.5662, 0.7703], ["O", 0.1114, 0.6751, 0.7928], ["O", 0.0077, 0.6746, 0.6844], ["O", 0.9932, 0.4945, 0.6353], ["Zr", 0.3939, 0.4169, 0.7747], ["O", 0.5809, 0.0257, 0.8464], ["N", 0.4999, 0.0049, 0.9593], ["N", 0.5635, 0.5961, 0.7932], ["O", 0.9277, 0.3624, 0.7997], ["Mg", 0.4105, 0.6359, 0.8094], ["Mg", 0.1723, 0.1593, 0.6538], ["Zr", 0.1347, 0.842, 0.8824], ["N", 0.7383, 0.8808, 0.8467], ["O", 0.7003, 0.3501, 0.8437], ["Zr", 0.6413, 0.4876, 0.8204], ["N", 0.4635, 0.814, 0.9025], ["O", 0.0042, 0.9913, 0.9613], ["Zr", 0.9795, 0.8131, 0.7146], ["O", 0.825, 0.1641, 0.7422], ["O", 0.9627, 0.1518, 0.6838], ["Zr", 0.3535, 0.8579, 0.9386], ["O", 0.3066, 0.9793, 0.9102], ["N", 0.2797, 0.9891, 0.789], ["O", 0.9813, 0.4929, 0.737], ["Mg", 0.6582, 0.6579, 0.6616], ["O", 0.9999, 0.0012, 0.6335], ["N", 0.4803, 0.156, 0.6864], ["Mg", 0.6872, 0.3369, 0.8864], ["Mg", 0.1601, 0.6719, 0.6521], ["O", 0.2928, 0.9051, 0.855], ["N", 0.6662, 0.327, 0.6359], ["O", 0.6256, 0.3075, 0.7412], ["N", 0.6482, 0.4843, 0.684], ["N", 0.4875, 0.6696, 0.6844], ["Zr", 0.7629, 0.2267, 0.8256], ["Mg", 0.804, 0.3214, 0.7261], ["Mg", 0.161, 0.9855, 0.9438], ["O", 0.166, 0.8342, 0.633], ["Mg", 0.509, 0.174, 0.9376], ["N", 0.3278, 0.1679, 0.9583], ["O", 0.4778, 0.3175, 0.7995], ["O", 0.155, 0.5059, 0.6813], ["Mg", 0.8544, 0.8636, 0.9374], ["Zr", 0.508, 0.3473, 0.7111], ["Mg", 0.357, 0.9709, 0.7108], ["O", 0.8736, 0.6923, 0.7462], ["N", 0.013, 0.0045, 0.7353], ["O", 0.4783, 0.5009, 0.7358], ["O", 0.5982, 0.1342, 0.7954], ["Zr", 0.7329, 0.0261, 0.8801], ["N", 0.4972, 0.5087, 0.9583], ["N", 0.331, 0.5112, 0.9076], ["O", 0.2784, 0.5983, 0.8411], ["Zr", 0.2892, 0.8175, 0.7697], ["Zr", 0.4816, 0.8226, 0.6609], ["O", 0.6369, 0.1437, 0.898], ["O", 0.3176, 0.8252, 0.6808], ["Mg", 0.6436, 0.0219, 0.7638], ["O", 0.8147, 0.9367, 0.9027], ["O", 0.6531, 0.8276, 0.6345], ["O", 0.3302, 0.6691, 0.6344], ["Zr", 0.4649, 0.1659, 0.7693], ["O", 0.6532, 0.6548, 0.9101], ["Mg", 0.458, 0.9991, 0.8815], ["Zr", 0.3417, 0.334, 0.9381], ["Zr", 0.9074, 0.0236, 0.8272], ["Mg", 0.4864, 0.3229, 0.6514], ["O", 0.2609, 0.4739, 0.7886], ["O", 0.8239, 0.325, 0.6837], ["O", 0.3445, 0.6784, 0.9594], ["O", 0.6568, 0.3357, 0.9612], ["O", 0.0302, 0.5146, 0.9595], ["O", 0.8292, 0.5987, 0.8022], ["Zr", 0.8289, 0.9802, 0.6556], ["Zr", 0.1448, 0.6272, 0.7145], ["O", 0.6226, 0.568, 0.8554], ["Zr", 0.8461, 0.0108, 0.7188], ["N", 0.3172, 0.6819, 0.7391], ["O", 0.7831, 0.0507, 0.7978], ["O", 0.0175, 0.8364, 0.9164], ["O", 0.839, 0.6616, 0.9601], ["Mg", 0.1858, 0.4993, 0.9431], ["N", 0.8296, 0.5112, 0.91], ["N", 0.8281, 0.6694, 0.6368], ["O", 0.6651, 0.9926, 0.6795], ["O", 0.1695, 0.8211, 0.7322], ["O", 0.6762, 0.8231, 0.9601], ["N", 0.1566, 0.3317, 0.6369], ["O", 0.461, 0.9947, 0.7467], ["O", 0.9547, 0.8906, 0.797], ["Mg", 0.1245, 0.5086, 0.8096], ["O", 0.4947, 0.9984, 0.6353], ["O", 0.6682, 0.8689, 0.7421], ["O", 0.1796, 0.3417, 0.9605], ["N", 0.3175, 0.2093, 0.7488], ["O", 0.485, 0.4962, 0.6352], ["O", 0.1544, 0.9892, 0.6825], ["O", 0.1719, 0.8225, 0.9611], ["Mg", 0.3153, 0.9986, 0.655], ["Zr", 0.5241, 0.695, 0.9333], ["Zr", 0.8127, 0.5078, 0.6602], ["Mg", 0.0096, 0.8378, 0.6529], ["Mg", 0.6154, 0.9087, 0.8205], ["Zr", 0.3291, 0.4757, 0.6637], ["O", 0.8334, 0.1645, 0.6347], ["Mg", 0.0105, 0.7646, 0.816], ["Zr", 0.1303, 0.0473, 0.7738], ["O", 0.9831, 0.8114, 0.8555], ["Zr", 0.3007, 0.6443, 0.8825], ["Zr", 0.6677, 0.4893, 0.9356], ["O", 0.326, 0.1584, 0.6327], ["O", 0.1483, 0.6761, 0.9019], ["O", 0.4425, 0.8289, 0.7983], ["Mg", 0.1931, 0.1459, 0.7113], ["Mg", 0.4136, 0.9838, 0.8216], ["N", 0.3219, 0.3137, 0.6848], ["Mg", 0.7774, 0.7265, 0.7785], ["Mg", 0.9483, 0.2242, 0.7768], ["O", 0.0807, 0.172, 0.7942], ["N", 0.881, 0.1691, 0.852], ["Zr", 0.6397, 0.1679, 0.6633], ["N", 0.839, 0.857, 0.6878]]}, "definitions": "The barrier for holes is the channel's valence edge less the insulator's, and that for electrons is the insulator's conduction edge less the channel's. By our own rule, the glass's valence edge passes over one filled level for every 20 anions, which in oxides usually puts it 0.2 to 0.7 eV under the highest, and with nitrogen can put it further. Its conduction edge passes over up to as many empty levels that are spread over fewer than ten atoms.", "run_times": ["r²SCAN and HSE06 on the channel's crystal (4 atoms): 11 s on 16 vCPUs (Intel Xeon).", "melt, quench and vibrations of the glass with PET-MAD, 6 runs (115 atoms): 2,137 to 2,238 s each on 4 vCPUs (AMD EPYC).", "r²SCAN relaxation of the glass in the DFT code, 6 runs (115 atoms): 210 to 1,038 s each on 16 vCPUs (AMD EPYC, Intel Xeon).", "levels of the glass in the DFT code, once with HSE06 and twice with dielectric-dependent PBE0, 6 runs (115 atoms): 276 to 487 s each on 16 vCPUs (AMD EPYC, Intel Xeon).", "melt and quench of the insulator on the channel with PET-MAD, 10 runs (296 atoms): 733 to 1,721 s each on 16 vCPUs (AMD EPYC, Intel Xeon).", "r²SCAN relaxation of the stack in the DFT code, 10 runs (386 atoms): 341 to 924 s each on 16 vCPUs (AMD EPYC, Intel Xeon)."]}